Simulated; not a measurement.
{"formula": "ReSeS", "space_group": "P-1", "property": "spin–orbit splittings at the band edges", "method": {"name": "r²SCAN with spin–orbit coupling", "program": "dft", "known_error": "In our tests on 11 semiconductors with no atom heavier than tellurium, r²SCAN's split-off energies were typically 5% under the measured ones (in Carrier and Wei, arXiv:cond-mat/0403409), while its gaps are usually too narrow, and its spin splittings have had only one test against measurement (Sakano et al., arXiv:1205.3005)."}, "notes": ["The bands, and so the gap, were made self-consistent with spin–orbit coupling, with no atom moved.", "The crystal has an inversion, which with time reversal keeps every level twofold, so no band's spins are split.", "Coordinates of k are in the reciprocal axes of the conventional cell.", "The remaining notes are on the crystal's structure and ground state.", "The gap in r²SCAN+rVV10 is typically 20 to 30% too narrow, by our tests.", "With spin–orbit coupling a gap in r²SCAN+rVV10 is usually too narrow, so it needn't be nearer the real one than the gap without."], "structure": {"cell": {"a": 6.484, "b": 6.645, "c": 6.549, "alpha": 90.24, "beta": 104.97, "gamma": 118.58}, "sites": [["Re", "2i", 0.0105, 0.2066, 0.0027], ["Re", "2i", 0.4358, 0.182, 0.0085], ["Se", "2i", 0.2526, 0.6278, 0.207], ["Se", "2i", 0.2745, 0.3972, 0.7686], ["S", "2i", 0.2332, 0.8553, 0.755], ["S", "2i", 0.2396, 0.1032, 0.2775]], "relaxed_in": "r²SCAN+rVV10", "starting_structure": "a calculated one from the Open Quantum Materials Database"}, "values": {"r²SCAN_gap_without_the_coupling_eV": 1.15, "r²SCAN_gap_with_the_coupling_eV": 1.05, "valence_top_at": "near k = (0, 0.13, −0.23)", "conduction_bottom_at": "zone-boundary point k = (0, 0, 0.5)", "valence_spin_splitting_meV": 0, "valence_spin_splitting_coefficient_α_eV_Å": 0, "conduction_spin_splitting_meV": 0, "conduction_spin_splitting_coefficient_α_eV_Å": 0}, "measured": ["Measured on ReSeS (alloy, P-1): optical gap 1.39 eV (exciton peak in optical absorption)."], "ground_state": {"method": "r²SCAN+rVV10", "program": "dft", "energy_above_hull_meV_per_atom": 0, "magnetic_order": "none"}, "notes_on_the_results": {"notes": ["Without the coupling, neither edge is a threefold level that lies clear of the other bands, so no split-off energy is given."]}, "run_times": {"this_property": ["r²SCAN single point (12 atoms, 48 k-points): 14 s on 4 vCPUs (Intel Xeon).", "r²SCAN single point (12 atoms, 180 k-points): 16 s on 16 vCPUs (Intel Xeon).", "r²SCAN single point with band energies, 3 runs (12 atoms, 48 k-points): from 10 s (bands at 54 k-points) to 17 s (bands at 156 k-points) on 16 vCPUs (Intel Xeon), summing to 39 s.", "r²SCAN+SOC single point with band energies (12 atoms, 48 k-points, with a search for the band edges over many further k-points): 25 s on 16 vCPUs (Intel Xeon).", "Together these used 22 vCPU-minutes."]}}